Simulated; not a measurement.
{"series": "N2H4* → NH2NH* + H* on Mo(110)", "what_changes": "the layer that covers the face", "about": "These values are gathered from the members' own records, and the series may have further members that aren't given here. A pair of members is compared in the methods that have both. The methods disagree on it if two put it in opposite orders, each by more than any stated margin, and it's otherwise too close to tell if one is within that margin. Signs are counted likewise. A percentage is null where the mean size is within the margin. Agreement between methods doesn't show that they're right.", "quantities": [{"quantity": "the top above the free molecule, in eV", "methods_and_checks": ["Plane-wave PAW DFT. rev-vdW-DF2 made the structures and vibrations, from starts that learned potentials proposed, and r²SCAN+rVV10, optB88-vdW and RPBE are single points on those structures. optB88-vdW is close kin to rev-vdW-DF2, so their agreement shows little. RPBE has no dispersion, so it binds large fragments too weakly, to the slab and to each other. A star marks what is adsorbed. Energies are electronic, with no zero-point energy unless they say so. PET-MAD ran with D3 dispersion. A covered cell keeps its whole layer, and no barrier to getting through that is counted. Against 15 barriers of small molecules on Ru, Rh, Ir and NiAl, derived from measurements (three are those of functionals that match molecular beams, one of them RPBE), the mean absolute error was 0.41 eV (46% of the mean size) in rev-vdW-DF2, 0.50 (55%) in r²SCAN+rVV10, 0.35 (39%) in optB88-vdW and 0.16 (18%) in RPBE. On average rev-vdW-DF2 put the 7 from the gas 0.56 eV (77%) too low, the 5 splittings on the surface 0.29 eV (31%) too low and the 3 recombinations 0.28 eV (22%) too high. In rev-vdW-DF2, 29 differences between them of over 0.2 eV (0.87 on average) were 58% off, and 86% had the right sign. So rev-vdW-DF2 missed our pass mark (0.2 eV and 25%, with differences under 50% off and 85% right in sign). RPBE met it. Trends between faces are barely tested. No measured case had a halogen, a precursor or a large ligand, or was on Mo or a silicide. That check is of clean faces. Among spectators only two values were checked, water's binding among O on Ru and CO's barrier to burning among O on Rh (with 0.44 of a layer, against the measured 0.5), and the mean absolute error was 0.18 eV (20% of the mean size) in rev-vdW-DF2, 0.33 (37%) in r²SCAN+rVV10, 0.18 (21%) in optB88-vdW and 0.27 (30%) in RPBE. These are too few for a pass."], "members": [{"member": "none", "rev-vdW-DF2": -1.15, "r²SCAN+rVV10": -1.29, "optB88-vdW": -1.09, "RPBE": -0.22}, {"member": "C6H6*, 2 in the cell, or 1.1 a nm² (C6H6 is benzene, C6H6)", "note": "Its own record lists doubts.", "rev-vdW-DF2": -1.06, "r²SCAN+rVV10": -1.17, "optB88-vdW": -0.99, "RPBE": -0.06}, {"member": "PhEt*, 2 in the cell, or 1.1 a nm² (PhEt is ethylbenzene, C8H10)", "note": "Its own record lists doubts.", "rev-vdW-DF2": -1.05, "r²SCAN+rVV10": -1.16, "optB88-vdW": -0.98, "RPBE": -0.1}, {"member": "PhMe*, 2 in the cell, or 1.1 a nm² (PhMe is toluene, C7H8)", "note": "Its own record lists doubts.", "rev-vdW-DF2": -1.03, "r²SCAN+rVV10": -1.13, "optB88-vdW": -0.97, "RPBE": -0.11}, {"member": "(CH3)3CN*, 3 in the cell, or 1.7 a nm²", "note": "Its own record lists doubts.", "rev-vdW-DF2": -1.12, "r²SCAN+rVV10": -1.24, "optB88-vdW": -1.06, "RPBE": -0.13}, {"member": "(Cp)*, 3 in the cell, or 1.7 a nm² (Cp is cyclopentadienyl, C5H5)", "note": "Its own record lists doubts.", "rev-vdW-DF2": -0.97, "r²SCAN+rVV10": -1.09, "optB88-vdW": -0.9, "RPBE": 0.08}, {"member": "C6H6*, 3 in the cell, or 1.7 a nm² (C6H6 is benzene, C6H6)", "note": "Its own record lists doubts.", "rev-vdW-DF2": -0.89, "r²SCAN+rVV10": -0.98, "optB88-vdW": -0.83, "RPBE": 0.18}, {"member": "PhEt*, 3 in the cell, or 1.7 a nm² (PhEt is ethylbenzene, C8H10)", "note": "Its own record lists doubts.", "rev-vdW-DF2": -0.85, "r²SCAN+rVV10": -0.92, "optB88-vdW": -0.81, "RPBE": 0.15}, {"member": "CH2CHCHCH2*, 2 in the cell, or 1.8 a nm²", "note": "Its own record lists doubts. ", "rev-vdW-DF2": -0.91, "r²SCAN+rVV10": -1.0, "optB88-vdW": -0.86, "RPBE": 0.06}, {"member": "(Cp)*, 4 in the cell, or 2.3 a nm² (Cp is cyclopentadienyl, C5H5)", "note": "Its own record lists doubts.", "rev-vdW-DF2": -0.7, "r²SCAN+rVV10": -0.77, "optB88-vdW": -0.65, "RPBE": 0.58}, {"member": "(EtCp)*, 4 in the cell, or 2.3 a nm² (EtCp is ethylcyclopentadienyl, C7H9)", "note": "Its own record lists doubts.", "rev-vdW-DF2": -0.51, "r²SCAN+rVV10": -0.65, "optB88-vdW": -0.44, "RPBE": 0.83}, {"member": "acac*, 4 in the cell, or 2.3 a nm² (acac is acetylacetonate, C5H7O2)", "note": "Its own record lists doubts. ", "rev-vdW-DF2": -0.79, "r²SCAN+rVV10": -0.83, "optB88-vdW": -0.79, "RPBE": 0.39}, {"member": "CH2CHCH2*, 3 in the cell, or 2.7 a nm²", "note": "Its own record lists doubts.", "rev-vdW-DF2": -0.56, "r²SCAN+rVV10": -0.61, "optB88-vdW": -0.55, "RPBE": 0.4}, {"member": "N(CH3)2*, 3 in the cell, or 2.7 a nm²", "note": "Its own record lists doubts.", "rev-vdW-DF2": -0.94, "r²SCAN+rVV10": -1.05, "optB88-vdW": -0.89, "RPBE": 0.09}, {"member": "(CH3)3CN*, 5 in the cell, or 2.9 a nm²", "note": "Its own record lists doubts.", "rev-vdW-DF2": -0.63, "r²SCAN+rVV10": -0.68, "optB88-vdW": -0.61, "RPBE": 0.58}, {"member": "Br*, 4 in the cell, or 3.6 a nm²", "note": "Its own record lists doubts.", "rev-vdW-DF2": -1.12, "r²SCAN+rVV10": -1.21, "optB88-vdW": -1.08, "RPBE": -0.14}, {"member": "PF3*, 4 in the cell, or 3.6 a nm²", "note": "Its own record lists doubts.", "rev-vdW-DF2": -1.5, "r²SCAN+rVV10": -1.56, "optB88-vdW": -1.46, "RPBE": -0.44}, {"member": "N(CH3)2*, 5 in the cell, or 4.5 a nm²", "note": "Its own record lists doubts. ", "rev-vdW-DF2": -0.25, "r²SCAN+rVV10": -0.34, "optB88-vdW": -0.23, "RPBE": 1.1}, {"member": "Cl*, 6 in the cell, or 5.3 a nm²", "note": "Its own record lists doubts. ", "rev-vdW-DF2": -0.77, "r²SCAN+rVV10": -0.85, "optB88-vdW": -0.74, "RPBE": 0.27}, {"member": "Br*, 7 in the cell, or 6.2 a nm²", "note": "Its own record lists doubts.", "rev-vdW-DF2": -0.77, "r²SCAN+rVV10": -0.84, "optB88-vdW": -0.74, "RPBE": 0.31}, {"member": "I*, 7 in the cell, or 6.2 a nm²", "note": "Its own record lists doubts.", "rev-vdW-DF2": -0.36, "r²SCAN+rVV10": -0.41, "optB88-vdW": -0.31, "RPBE": 0.86}, {"member": "CO*, 8 in the cell, or 7.1 a nm²", "note": "Its own record lists doubts.", "rev-vdW-DF2": -1.25, "r²SCAN+rVV10": -1.35, "optB88-vdW": -1.31, "RPBE": -0.27}, {"member": "F*, 8 in the cell, or 7.1 a nm²", "note": "Its own record lists doubts. ", "rev-vdW-DF2": -0.91, "r²SCAN+rVV10": -1.16, "optB88-vdW": -0.84, "RPBE": 0.21}, {"member": "NH*, 8 in the cell, or 7.1 a nm²", "note": "Its own record lists doubts. ", "r²SCAN+rVV10": -0.49, "optB88-vdW": -0.38, "RPBE": 0.59}, {"member": "O*, 9 in the cell, or 8.0 a nm²", "note": "Its own record lists doubts.", "rev-vdW-DF2": -0.76, "r²SCAN+rVV10": -0.83, "optB88-vdW": -0.67, "RPBE": 0.38}, {"member": "Cl*, 10 in the cell, or 8.9 a nm²", "note": "Its own record lists doubts. ", "rev-vdW-DF2": 0.55, "optB88-vdW": 0.67, "RPBE": 1.98}, {"member": "F*, 12 in the cell, or 10.7 a nm²", "note": "Its own record lists doubts. ", "rev-vdW-DF2": -1.07, "r²SCAN+rVV10": -1.26, "optB88-vdW": -1.0, "RPBE": -0.02}, {"member": "O*, 12 in the cell, or 10.7 a nm²", "note": "Its own record lists doubts. ", "rev-vdW-DF2": -0.94, "r²SCAN+rVV10": -1.06, "optB88-vdW": -0.85, "RPBE": 0.24}, {"member": "CO*, 14 in the cell, or 12.5 a nm²", "note": "Its own record lists doubts.", "rev-vdW-DF2": -0.38, "r²SCAN+rVV10": -0.79, "optB88-vdW": -0.09, "RPBE": 1.54}, {"member": "NH*, 14 in the cell, or 12.5 a nm²", "note": "Its own record lists doubts.", "rev-vdW-DF2": 0.25, "r²SCAN+rVV10": 0.19, "optB88-vdW": 0.34, "RPBE": 1.5}]}]}